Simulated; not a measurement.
{"material": "amorphous Ta₆₄Zr₂₆Al₁₀ oxide", "family": "optical oxide films and glasses", "design": {"base": "Ta", "second": "Al", "second_percent": 10, "third": "Zr", "third_percent": 26, "fourth": null, "fourth_percent": 0}, "nominal_atomic_percent": {"Al": 3.06, "O": 69.42, "Ta": 19.57, "Zr": 7.95}, "method": "One cell of this glass, which learned potentials quenched from the melt and DFT then relaxed. One cell's values scatter about the glass's. Springs kept the hot anions from pairing. So fast a quench leaves more disorder than a real glass has, and the composition may really crystallise or unmix. VASP then calculated the cells in r²SCAN+rVV10 at one k-point, without spin. A learned potential proposes how the ions follow a strain or a field, and directions in which it slides are pinned. That can leave one cell's modulus a fifth too high. The moduli are Voigt's averages, an upper bound. Neighbours are counted within 1.32 times the cation's usual distance to its three nearest anions, and their means are over the cations. The mean bond length averages each kind of bond's median. The formation energy is from the elements' crystals and molecules, with no correction. The electrons' responses are plain r²SCAN's. The spectrum is of independent electrons on a finer mesh, with the empty bands raised by HSE06's shift. Tauc's line is fitted where α is 30,000 to 200,000 per cm, and no gap is given where it ends well below the cells' lowest transitions. The index is at 633 nm, from ε∞ in a finite field, with that spectrum's dispersion.", "check_against_measurements": {"summary": "Against measurements on dense films and bulk glasses of oxides and oxynitrides, this method's mean error, and its root-mean-square error in a change, were: density 1% low and 5% (45 cases); Young's modulus 18% low and 21% (29 cases); index 1% high and 3% (34 cases); dielectric constant κ 3% low and 37% (76 cases); Tauc gap 13% low and 23% (31 cases, and 1 with no value). Over amorphous materials of all sorts, they were 1% high and 2% for 50 bond lengths, and 1% high and 13% for 53 coordination numbers. No formation energy or thermal conductivity was compared.", "properties": {"density": {"bar": "met", "least_change_taken_as_resolved": "12%"}, "Young's modulus": {"bar": "missed, with an error in a change of 21% (23% among films), against a bar of 11% and 64% for predicting no change", "least_change_taken_as_resolved": "26%"}, "refractive index": {"bar": "missed, with an error in a change of 4.1% among films, against a bar of 3.5% and 19% for predicting no change", "least_change_taken_as_resolved": "7%"}, "dielectric constant κ": {"bar": "missed, with an error in a change of 37% (45% among films), against a bar of 15% and 90% for predicting no change", "least_change_taken_as_resolved": "57%"}, "Tauc gap": {"bar": "missed, with an error in a change of 23%, against a bar of 9% and 39% for predicting no change", "least_change_taken_as_resolved": "26%"}, "mean bond length": {"bar": "missed, with an error in a change of 2.7% among films, against a bar of 2% and 22% for predicting no change", "least_change_taken_as_resolved": "4%"}, "mean coordination number": {"bar": "missed, with an error in a change of 13% (15% among films), against a bar of 10% and 69% for predicting no change", "least_change_taken_as_resolved": "17%"}}}, "atoms_in_the_cell": {"Al": 3, "O": 68, "Ta": 19, "Zr": 8}, "density_g_per_cm3": 6.874, "youngs_modulus_gpa": 118.774, "mean_coordination": 5.933, "mean_bond_length_angstrom": 2.019, "formation_energy_ev_per_atom": -3.178, "static_dielectric_constant": 20.173, "refractive_index": 2.104, "tauc_gap_ev": 4.721, "bulk_modulus_gpa": 86.411, "shear_modulus_gpa": 46.728, "electronic_dielectric_constant": 4.258, "hse06_gap_between_levels_at_gamma_ev": 4.597, "failures": [], "structure_from_the_learned_potential": {"cubic_cell_side_angstrom": 10.917, "positions_angstrom": {"Al": [[2.772, 4.921, 1.754], [10.595, 4.643, 2.716], [3.751, 0.616, 4.669]], "O": [[0.231, 1.059, 4.936], [4.833, 10.869, 5.971], [1.082, 10.636, 3.035], [6.997, 5.624, 0.911], [10.831, 3.169, 0.088], [2.107, 10.833, 10.112], [10.823, 1.228, 8.728], [6.53, 2.79, 2.336], [2.728, 9.691, 8.115], [5.664, 6.867, 9.46], [3.154, 9.656, 1.057], [3.828, 4.228, 8.721], [0.879, 7.964, 6.232], [5.724, 6.183, 5.774], [4.394, 3.369, 6.608], [2.903, 7.782, 10.024], [10.634, 6.854, 9.894], [1.203, 8.19, 3.672], [7.257, 9.81, 5.113], [3.918, 3.523, 1.675], [3.281, 5.263, 5.447], [10.704, 5.922, 4.04], [5.926, 4.016, 10.226], [7.857, 9.712, 10.011], [2.506, 6.204, 7.943], [10.238, 1.661, 2.235], [2.007, 5.21, 0.102], [5.337, 9.657, 9.825], [9.548, 6.077, 6.923], [6.872, 4.877, 7.957], [7.101, 10.116, 2.412], [10.663, 8.912, 8.774], [5.854, 7.886, 3.504], [2.59, 10.252, 5.173], [8.069, 7.292, 9.779], [4.312, 5.78, 0.849], [9.889, 3.204, 6.869], [3.584, 7.833, 5.297], [1.359, 4.046, 2.563], [8.127, 1.357, 1.366], [7.634, 1.42, 4.275], [0.598, 4.787, 8.712], [8.997, 4.73, 10.078], [10.659, 5.885, 1.428], [8.736, 8.14, 1.694], [6.754, 2.247, 6.876], [8.149, 4.598, 5.318], [5.599, 5.134, 3.192], [9.66, 9.091, 3.969], [7.601, 7.825, 7.305], [5.339, 1.669, 8.928], [0.371, 8.642, 1.055], [1.648, 2.722, 6.917], [0.667, 10.629, 6.896], [1.743, 1.356, 1.304], [4.751, 0.5, 3.241], [9.097, 0.691, 6.564], [5.661, 0.698, 0.416], [10.609, 10.647, 10.817], [8.115, 1.619, 9.699], [6.858, 10.53, 7.87], [8.898, 4.147, 2.317], [5.127, 8.537, 7.529], [2.795, 1.995, 4.341], [8.046, 7.114, 4.659], [0.93, 5.199, 6.213], [10.347, 3.349, 4.138], [3.045, 6.195, 3.127]], "Ta": [[0.757, 10.446, 8.761], [7.357, 0.6, 6.128], [1.406, 10.457, 1.216], [5.6, 4.292, 1.446], [8.649, 2.434, 2.933], [6.198, 0.82, 2.168], [7.324, 5.455, 10.017], [3.824, 9.318, 6.504], [0.072, 1.668, 6.731], [4.762, 6.491, 4.133], [6.657, 0.506, 9.621], [3.506, 9.467, 10.106], [9.995, 4.6, 5.65], [7.664, 8.767, 3.645], [2.725, 4.397, 7.039], [5.615, 3.344, 8.019], [6.706, 8.437, 8.816], [7.532, 6.224, 6.221], [0.098, 4.987, 10.494]], "Zr": [[3.744, 5.925, 9.873], [0.407, 6.732, 7.916], [9.737, 1.576, 0.046], [1.241, 2.044, 3.202], [9.516, 8.533, 10.705], [1.764, 6.638, 4.884], [0.577, 9.777, 4.889], [10.491, 7.605, 2.609]]}}, "structure_relaxed_by_dft": {"cubic_cell_side_angstrom": 10.884, "positions_angstrom": {"Al": [[2.768, 4.896, 1.74], [10.561, 4.628, 2.697], [3.741, 0.648, 4.696]], "O": [[0.196, 1.06, 4.92], [4.851, 10.848, 5.969], [1.103, 10.607, 3.053], [6.973, 5.623, 0.894], [10.806, 3.168, 0.108], [2.106, 10.795, 10.108], [10.79, 1.237, 8.724], [6.541, 2.795, 2.335], [2.722, 9.69, 8.108], [5.648, 6.841, 9.431], [3.161, 9.618, 1.071], [3.824, 4.214, 8.689], [0.908, 7.961, 6.229], [5.693, 6.177, 5.765], [4.367, 3.324, 6.585], [2.856, 7.763, 9.987], [10.612, 6.84, 9.869], [1.211, 8.169, 3.67], [7.237, 9.76, 5.079], [3.913, 3.497, 1.666], [3.28, 5.236, 5.41], [10.668, 5.897, 4.028], [5.941, 3.962, 10.186], [7.851, 9.698, 9.995], [2.523, 6.202, 7.889], [10.204, 1.63, 2.209], [2.013, 5.194, 0.094], [5.348, 9.634, 9.822], [9.53, 6.083, 6.888], [6.863, 4.883, 7.917], [7.051, 10.075, 2.384], [10.619, 8.882, 8.74], [5.837, 7.845, 3.459], [2.584, 10.252, 5.191], [8.057, 7.278, 9.741], [4.315, 5.751, 0.835], [9.842, 3.216, 6.856], [3.582, 7.812, 5.26], [1.353, 4.032, 2.545], [8.091, 1.33, 1.356], [7.584, 1.396, 4.245], [0.631, 4.781, 8.677], [8.983, 4.72, 10.027], [10.635, 5.877, 1.418], [8.697, 8.117, 1.717], [6.722, 2.229, 6.84], [8.112, 4.586, 5.297], [5.593, 5.091, 3.18], [9.639, 9.071, 3.973], [7.584, 7.826, 7.262], [5.297, 1.64, 8.891], [0.369, 8.616, 1.068], [1.622, 2.708, 6.896], [0.658, 10.602, 6.881], [1.744, 1.361, 1.308], [4.721, 0.507, 3.259], [9.053, 0.676, 6.547], [5.617, 0.726, 0.433], [10.581, 10.598, 10.781], [8.081, 1.637, 9.673], [6.836, 10.486, 7.86], [8.875, 4.136, 2.291], [5.102, 8.515, 7.525], [2.781, 2.021, 4.348], [8.027, 7.087, 4.635], [0.931, 5.186, 6.19], [10.315, 3.334, 4.117], [3.028, 6.167, 3.102]], "Ta": [[0.76, 10.412, 8.747], [7.3, 0.546, 6.111], [1.412, 10.42, 1.229], [5.592, 4.269, 1.413], [8.616, 2.422, 2.924], [6.172, 0.828, 2.194], [7.302, 5.447, 9.962], [3.802, 9.291, 6.478], [0.026, 1.66, 6.724], [4.748, 6.447, 4.104], [6.624, 0.512, 9.633], [3.507, 9.437, 10.081], [9.965, 4.602, 5.619], [7.636, 8.708, 3.587], [2.715, 4.361, 7.012], [5.608, 3.312, 7.99], [6.694, 8.431, 8.783], [7.497, 6.202, 6.213], [0.1, 4.976, 10.461]], "Zr": [[3.718, 5.923, 9.826], [0.411, 6.732, 7.889], [9.714, 1.569, 0.039], [1.228, 2.037, 3.206], [9.497, 8.51, 10.669], [1.78, 6.619, 4.874], [0.553, 9.758, 4.89], [10.468, 7.582, 2.628]]}}, "run_times": ["melt and quench on the learned potential PET-MAD-S 1.6 (with VASP's single points, to correct its pressure), 6 runs (98 to 102 atoms): 7,141 to 7,590 s each on 4 vCPUs (AMD EPYC).", "r²SCAN+rVV10 relaxation in VASP, 6 runs (98 to 102 atoms): 334 to 824 s each on 16 vCPUs (AMD EPYC, Intel Xeon).", "r²SCAN response to a field in VASP, 4 runs (98 atoms): 1,769 to 2,023 s each on 16 vCPUs (AMD EPYC).", "r²SCAN+rVV10 force constants in VASP, 4 runs (98 atoms): 444 to 860 s each on 16 vCPUs (AMD EPYC, Intel Xeon).", "r²SCAN+rVV10 elastic constants in VASP, 6 runs (98 to 102 atoms): 707 to 1,344 s each on 16 vCPUs (AMD EPYC, Intel Xeon).", "HSE06 levels in VASP, 4 runs (98 atoms): 200 to 258 s each on 16 vCPUs (AMD EPYC, Intel Xeon).", "r²SCAN optical spectrum in VASP, 4 runs (98 atoms): 554 to 793 s each on 16 vCPUs (AMD EPYC)."]}